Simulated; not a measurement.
{"formula": "V4CrPt5", "space_group": "P4/mmm", "property": "electric field gradients and quadrupole couplings", "method": {"name": "r²SCAN", "program": "dft", "known_error": "These runs use the DFT code's usual PAW data, as the ground state did."}, "notes": ["The gradients are for atoms at rest. Vzz is the tensor's principal value of largest size. A coupling is the size of eQVzz/h, for the isotope's tabulated quadrupole moment Q (Stone, IAEA, INDC(NDS)-0833, 2021). A site's number counts its element's sites in the structure's order.", "Spin–orbit coupling is left out, which can move the gradients at and beside Pt. In our tests it moved some heavy elements' by next to nothing, and Bi's in Bi₂Se₃ by over half.", "The gradients are those of the magnetic state, whose order, uneven filling of the orbitals or slight distortion can give a site a gradient or an asymmetry that the structure's symmetry forbids. Where it makes a site's atoms differ, the largest is given. An NQR line leaves out the hyperfine field of that order, which would split it.", "The remaining notes are on the crystal's structure and ground state.", "r²SCAN puts the magnetic metals Cr, Fe and Co too low in energy beside many of their compounds, so one that has been made can seem unstable, most of all where that element is among its competing phases.", "r²SCAN can give a metal moments that are too large, or that the real one lacks, and can choose the wrong order."], "caution": "Some of these results are doubtful; see the notes after them.", "structure": {"cell": {"a": 2.714, "c": 19.326}, "sites": [["V", "2g", 0, 0, 0.1998], ["V", "2g", 0, 0, 0.3999], ["Cr", "1a", 0, 0, 0], ["Pt", "1d", 0.5, 0.5, 0.5], ["Pt", "2h", 0.5, 0.5, 0.1022], ["Pt", "2h", 0.5, 0.5, 0.3003]], "relaxed_in": "r²SCAN", "starting_structure": "a calculated one from the Alexandria database"}, "values": {"sites": {"V1": {"Vzz_1e21_V_per_m2": 2.04, "asymmetry": 0.0, "isotope": "51V", "quadrupole_coupling_size_MHz": 2.57, "highest_NQR_line_MHz": 0.55}, "V2": {"Vzz_1e21_V_per_m2": 2.53, "asymmetry": 0.0, "isotope": "51V", "quadrupole_coupling_size_MHz": 3.18, "highest_NQR_line_MHz": 0.681}, "Cr": {"Vzz_1e21_V_per_m2": -1.39, "asymmetry": 0.0, "isotope": "53Cr", "quadrupole_coupling_size_MHz": 5.06, "highest_NQR_line_MHz": 2.53}, "Pt1": {"Vzz_1e21_V_per_m2": -3.81, "asymmetry": 0.0, "Vzz_axis": "along c"}, "Pt2": {"Vzz_1e21_V_per_m2": 3.37, "asymmetry": 0.0, "Vzz_axis": "along c"}, "Pt3": {"Vzz_1e21_V_per_m2": -2.74, "asymmetry": 0.0, "Vzz_axis": "along c"}}}, "ground_state": {"method": "r²SCAN", "program": "dft", "energy_above_hull_meV_per_atom": 35, "magnetic_order": "antiferromagnetic"}, "notes_on_the_results": {"notes": ["At Pt2, a coarser mesh of k-points changes the gradient by 5%.", "By Löwdin's projections in the DFT code, Pt1's d orbitals hold 8.87 electrons, and dxy + dx²−y² − (dxz + dyz)/2 − dz² is −0.03, with z along the axis of Vzz; Pt2's d orbitals hold 8.90 electrons, and dxy + dx²−y² − (dxz + dyz)/2 − dz² is −0.03, with z along the axis of Vzz; Pt3's d orbitals hold 8.87 electrons, and dxy + dx²−y² − (dxz + dyz)/2 − dz² is −0.02, with z along the axis of Vzz. These counts move charge from anions to cations, so they compare only between sites with like neighbours, and to about 0.03 electron. A positive imbalance makes Vzz more positive, but uneven p orbitals, which aren't counted, often outweigh it.", "The gradient at Pt1, Pt2 and Pt3 is what is left of large parts that cancel.", "At V1, V2 and Cr, a coarser mesh of k-points may change the gradient by up to a quarter, or by 0.04 × 10²¹ V/m² where it is small.", "We haven't compared a gradient at Pt1, Pt2 and Pt3 with measurement, so the known error doesn't cover it."]}, "run_times": {"this_property": ["r²SCAN single point with electric field gradients (20 atoms, 648 k-points, spin-polarised): 3.1 min on 16 vCPUs (Intel Xeon).", "r²SCAN single point with electric field gradients on a coarser k-mesh as a check (20 atoms, 324 k-points, spin-polarised): 8.0 min on 4 vCPUs (Intel Xeon).", "r²SCAN single point (20 atoms, 324 k-points, spin-polarised): 53 s on 16 vCPUs (AMD EPYC).", "Together these used 96 vCPU-minutes."]}}